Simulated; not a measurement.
{"formula": "Ba6BiAs2P", "space_group": "P2_1/c", "property": "electric field gradients and quadrupole couplings", "method": {"name": "r²SCAN+rVV10", "program": "dft", "known_error": "In our tests on 74 crystals, 83 quadrupole couplings of various elements lay typically 10% from the measured ones, and within 25% four times in five, though small ones can be far off."}, "notes": ["The gradients are for atoms at rest. Vzz is the tensor's principal value of largest size. A coupling is the size of eQVzz/h, for the isotope's tabulated quadrupole moment Q (Stone, IAEA, INDC(NDS)-0833, 2021, and for Bi arXiv:2503.19488). A site's number counts its element's sites in the structure's order. The gradients are calculated with harder PAW data than usual, which can change the gradients at elements other than Bi by about a tenth.", "Spin–orbit coupling is left out, which can move the gradients at and beside Bi. In our tests it moved some heavy elements' by next to nothing, and Bi's in Bi₂Se₃ by over half.", "The remaining notes are on the crystal's structure and ground state.", "Without spin–orbit coupling, the gap in r²SCAN+rVV10 of a compound of Pb, Bi or Po can be far wider than the real one, as it is in PbTe and Bi₂Te₃.", "With spin–orbit coupling a gap in r²SCAN+rVV10 is usually too narrow, so it needn't be nearer the real one than the gap without."], "caution": "Some of these results are doubtful; see the notes after them.", "values": {"sites": {"Ba1": {"Vzz_1e21_V_per_m2": -14.9, "asymmetry": 0.55, "isotope": "137Ba", "quadrupole_coupling_size_MHz": 85.0, "highest_NQR_line_MHz": 44.6}, "Ba2": {"Vzz_1e21_V_per_m2": 12.6, "asymmetry": 0.83, "isotope": "137Ba", "quadrupole_coupling_size_MHz": 72.1, "highest_NQR_line_MHz": 40.0}, "Ba3": {"Vzz_1e21_V_per_m2": 13.1, "asymmetry": 0.77, "isotope": "137Ba", "quadrupole_coupling_size_MHz": 74.5, "highest_NQR_line_MHz": 40.7}, "Bi": {"Vzz_1e21_V_per_m2": 33.2, "asymmetry": 0.66, "Vzz_axis": "at 72° to its shortest bond (to Ba)", "isotope": "209Bi", "quadrupole_coupling_size_MHz": 338, "highest_NQR_line_MHz": 54.3}, "As": {"Vzz_1e21_V_per_m2": -4.92, "asymmetry": 0.76, "isotope": "75As", "quadrupole_coupling_size_MHz": 37.0, "highest_NQR_line_MHz": 20.2}, "P": {"Vzz_1e21_V_per_m2": 2.32, "asymmetry": 1.0}}}, "structure": {"cell": {"a": 8.336, "b": 8.819, "c": 14.02, "beta": 123.67}, "sites": [["Ba", "4e", 0.1339, 0.16, 0.4561], ["Ba", "4e", 0.2081, 0.7064, 0.3882], ["Ba", "4e", 0.4226, 0.109, 0.2631], ["Bi", "2a", 0, 0, 0], ["As", "4e", 0.2077, 0.0631, 0.7232], ["P", "2d", 0.5, 0, 0.5]], "relaxed_in": "r²SCAN+rVV10", "starting_structure": "a calculated one from the Alexandria database"}, "ground_state": {"method": "r²SCAN+rVV10", "program": "dft", "energy_above_hull_meV_per_atom": 106, "magnetic_order": "none"}, "notes_on_the_results": {"notes": ["By Löwdin's projections, Bi's p orbital along the axis of Vzz holds 1.29 electrons, and the two across it 1.33 each on average. These counts move charge from anions to cations, so they compare only between sites with like neighbours, and to about 0.03 electron. In our tests an imbalance of under 0.2 electron followed the gradient poorly.", "Where the asymmetry is near 1, Vzz's sign and axis say little."]}, "run_times": {"this_property": ["r²SCAN+rVV10 single point with electric field gradients (20 atoms, 54 k-points, 800 eV cutoff): 66 s on 16 vCPUs (AMD EPYC).", "r²SCAN+rVV10 single point (20 atoms, 54 k-points): 30 s on 16 vCPUs (AMD EPYC).", "Together these used 26 vCPU-minutes."]}}